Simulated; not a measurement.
{"formula": "NaMo3Se3", "space_group": "P6_3/m", "property": "surface energy and work function", "of": {"face": "(1 1 -2 0)", "termination": "Se (out of MoSe), with Se at 0.89 Å, Mo (out of MoSe) at 1.48 Å and Mo at 1.92 Å beneath it as cut"}, "method": {"name": "r²SCAN on a slab", "program": "dft", "known_error": "In our r²SCAN tests, work functions were 0.2 eV too low on average and up to 0.7 (37 faces of 16 crystals), and five elements' mean surface energies within 21% of measurement; compounds' are untested."}, "notes": ["The surface stress is rough: in our test on one face of a metal, it went from 0.8 to 1.9 N/m with the mesh and the thickness.", "The cut isn't flat, but goes round some atoms.", "The cut breaks 17.6 Na–Se (3.24 to 3.52 Å) bonds per nm², for the two new faces together.", "The slab is bare and stoichiometric. A learned potential (PET-OMat) chose its cut and starting positions, from which r²SCAN relaxed it. A reconstruction may have been missed, and no other thickness was tried."], "caution": "Some of these results are doubtful; see the notes after them.", "values": {"surface_energy_J_per_m2": 0.2, "work_function_eV": 4.06, "tensile_surface_stress_averaged_over_directions_N_per_m": -0.2, "outer_atoms_move_out_from_slab_middle_A": {"Se": -0.01}}, "structure": {"cell": {"a": 8.782, "c": 4.48}, "sites": [["Na", "2c", "1/3", "2/3", 0.25], ["Mo", "6h", 0.0452, 0.1913, 0.25], ["Se", "6h", 0.382, 0.2923, 0.25]], "relaxed_in": "r²SCAN", "starting_structure": "a calculated one from the Materials Project", "slab": {"atoms": 42, "thickness_A": 13.2, "surface_cell": {"a": 4.48, "b": 15.21, "gamma": 90.0}}}, "ground_state": {"method": "r²SCAN", "program": "dft", "energy_above_hull_meV_per_atom": 0, "magnetic_order": "none"}, "notes_on_the_results": {"notes": ["The atoms of so soft a crystal can stay where the learned potential left them, with forces under the limit, so the outer atoms' moves are unsure.", "The remaining notes are on the crystal's structure and ground state.", "The ground state's bands, in r²SCAN, touch or overlap only slightly, and that functional can close a real gap."]}, "run_times": {"this_property": ["The learned potential PET-OMat, first guess at the structure, which DFT may not use (14 atoms): 15 s on 4 vCPUs (AMD EPYC).", "The learned potential PET-OMat, screening and relaxations of candidate slabs, 3 runs (at most 128 atoms): from 70 s (1 face) to 5.9 min (15 faces) on 16 vCPUs (AMD EPYC), summing to 9.2 min.", "r²SCAN relaxation in a fixed cell, 3 runs (cell with vacuum): from 37 s (28 atoms, 45 k-points, 5 steps) to 2.1 min (56 atoms, 18 k-points, 6 steps) on 16 vCPUs (AMD EPYC), summing to 3.8 min.", "r²SCAN single point, 6 runs: from 25 s (14 atoms, 780 k-points) to 1.8 min (56 atoms, 39 k-points, cell with vacuum) on 16 vCPUs, summing to 5.2 min.", "r²SCAN single point with band energies, 2 runs (cell with vacuum): 46 s (28 atoms, 91 k-points, bands at 26 k-points) and 93 s (42 atoms, 52 k-points, bands at 21 k-points) on 16 vCPUs (AMD EPYC).", "Together these used 5.5 vCPU-hours.", "These runs were for 3 cuts of its faces together."]}}